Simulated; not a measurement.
{"formula": "Mg3Ni7B2", "space_group": "R-3m", "property": "orbital make-up of the electronic states", "method": {"name": "r²SCAN, with Löwdin's projections of the states", "program": "our DFT code", "known_error": "In our tests on 61 crystals, our DFT code and VASP agreed within 0.05 eV on a centre and 1 point on a share nine times in ten, but another choice of orbitals often changes a share by 10 to 60% of itself, and typically moves a centre by 0.1 eV, or by 0.3 for an early metal's d and 0.7 for a metal's p."}, "notes": ["Our DFT code projects the states on free atoms' orbitals, made orthogonal by Löwdin's method, and our own script averages over energy, so counts and shares are approximate.", "A shell's centre is the mean energy of the middle 80% of its filled states, over all its element's atoms, and its marks are the means around their 10% and 90% points. Its count includes its share of the bonds, so a formally empty shell has one too.", "Energies are from the Fermi level, and states are counted down to −12 eV, or −17 for B 2p. A shell may have gaps between its marks, so its centre is a mean and needn't be a level. Weight in a distant band can pull a mark far out, and the centre too.", "Densities of states are of both spins, and are converged to about 5%, except beside narrow peaks and in dips. Those at the Fermi level are averaged over about 0.1 eV, so beside a steep edge they take in its tail.", "The rest of the states lies in shells that aren't named, such as most elements' outer s, or in no orbital, as between the atoms. Most metals' empty p shells aren't projected on, so their neighbours' counts and shares take in part of that weight."], "values": {"filled_shells": {"Ni 3d": {"electrons_per_atom": 8.9, "centre_eV": -1.99, "lower_mark_eV": -4.0, "upper_mark_eV": -0.6}, "B 2p": {"electrons_per_atom": 2.8, "centre_eV": -4.6, "lower_mark_eV": -7.0, "upper_mark_eV": -1.4}}, "states_at_the_fermi_level_per_eV_per_atom": 0.44, "mean_states_per_eV_per_atom_in_ranges_from_the_fermi_level": {"−1.5 to 0 eV": 1.45, "−0.3 to 0 eV": 0.8, "0 to 0.3 eV": 0.25, "0 to 1.5 eV": 0.35}, "shares_at_the_fermi_level_percent": {"Ni 3d": 70, "B 2p": 8, "the rest": 22}, "states_at_the_fermi_level_per_eV_per_atom_of_its_element": {"Ni 3d": 0.53, "B 2p": 0.22}}, "structure": {"cell": {"a": 4.881, "c": 20.262}, "sites": [["Mg", "3a", 0, 0, 0], ["Mg", "6c", 0, 0, 0.1438], ["Ni", "3b", 0, 0, 0.5], ["Ni", "18h", 0.1659, 0.8341, 0.4017], ["B", "6c", 0, 0, 0.3332]], "relaxed_in": "r²SCAN", "starting_structure": "a calculated one, made by putting other elements into a structure from the Materials Project or the Crystallography Open Database and relaxing it with the learned potential PET-OMat"}, "ground_state": {"method": "r²SCAN", "program": "our DFT code", "energy_above_hull_meV_per_atom": 0, "magnetic_order": "none"}, "notes_on_the_results": {"notes": ["Within 1.5 eV of the Fermi level the density of states, per eV and atom and averaged over about 0.1 eV, is highest (2.38) at −1.05 eV. It stays above half of that from −2.93 to −0.88 eV, which reaches beyond those 1.5 eV. Within 1.5 eV of the Fermi level it is lowest (0.21) at +0.30 eV."]}, "run_times": {"this_property": ["Our DFT code, r²SCAN single point with density of states (12 atoms, 9×9×9 k-mesh, 16×16×16 k-mesh for the density of states): 27 s on 16 vCPUs (AMD EPYC)."]}}